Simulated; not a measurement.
{"formula": "Zn2Te3O8", "space_group": "C2/c", "property": "phonon spectrum", "method": {"name": "harmonic phonons by finite displacements in r²SCAN", "program": "The DFT code for the forces and phonopy 4.13 for the interpolation, with our own scripts for the force constants and sums", "known_error": "In our tests of r²SCAN on insulators without moments, the highest optical frequency at Γ, without any longitudinal shift, was typically 1.3% from the measured one (91 crystals) and the entropy at 298 K 1.2% (62), with nine in ten within about 6 and 4%, but one soft polar mode was 30% too low."}, "notes": ["The force constants are from frozen waves at 6 distinct wavevectors, on a superlattice that is at least 10 Å across. One 10.5 Å across wasn't run, since it might have passed our limits on one calculation's memory, time or number of runs.", "The LO–TO splitting is from Born charges and ε∞ found by perturbation theory with r²SCAN.", "The optical frequencies at Γ are without the shift of the longitudinal modes.", "The sums over the modes are given whether or not the crystal survives to each temperature, and leave out anharmonicity and thermal expansion.", "An instability between the calculated wavevectors could be missed, as could a weak one to a uniform strain.", "The Debye temperature is that of a Debye spectrum with the same mean frequency, and can lie far from the usual one, which rests on the sound waves.", "Wavevectors q are in the reciprocal axes of the conventional cell.", "The values leave out spin–orbit coupling.", "The remaining notes are on the crystal's structure and ground state.", "The gap in r²SCAN is typically 20 to 30% too narrow, by our tests."], "caution": "Some of these results are doubtful; see the notes after them.", "values": {"has_imaginary_modes": false, "highest_frequency_cm-1": 761, "optical_frequencies_at_gamma_cm-1": [46, 57, 59, 73, 78, 91, 98, 101, 106, 111, 118, 120, 124, 126, 128, 133, 139, 141, 149, 160, 162, 170, 179, 184, 191, 191, 207, 216, 218, 223, 236, 238, 241, 243, 249, 259, 277, 283, 285, 287, 300, 301, 331, 341, 344, 344, 384, 390, 403, 411, 421, 452, 479, 484, 498, 510, 521, 533, 537, 545, 574, 593, 632, 637, 640, 640, 670, 686, 689, 718, 720, 737, 743, 745, 751], "highest_longitudinal_frequency_at_gamma_cm-1": 761, "frequencies_at_zone_boundary_cm-1": {"q = (0, 0, 1/2)": [24, 24, 37, 37, 50, 50, 74, 74, 94, 94, 104, 104, 116, 116, 120, 120, 132, 132, 136, 136, 148, 148, 159, 159, 179, 179, 189, 189, 196, 196, 226, 226, 237, 237, 241, 241, 252, 252, 276, 276, 282, 282, 301, 301, 318, 318, 343, 343, 385, 385, 397, 397, 417, 417, 481, 481, 494, 494, 515, 515, 541, 541, 558, 558, 614, 614, 638, 638, 660, 660, 699, 699, 732, 732, 743, 743, 754, 754], "q = (1, 0, 0)": [29, 51, 58, 64, 71, 74, 74, 75, 78, 86, 98, 105, 116, 118, 121, 124, 128, 130, 130, 140, 144, 160, 162, 169, 171, 176, 189, 189, 191, 193, 196, 200, 221, 231, 242, 244, 246, 250, 251, 262, 270, 286, 294, 294, 311, 315, 344, 349, 355, 364, 400, 412, 418, 442, 458, 470, 486, 502, 520, 528, 531, 538, 543, 594, 625, 630, 639, 649, 654, 669, 683, 710, 725, 727, 732, 745, 745, 746], "q = (1/2, 1/2, 0)": [38, 51, 53, 68, 79, 81, 87, 89, 95, 99, 100, 100, 108, 119, 120, 125, 134, 138, 140, 142, 147, 149, 160, 164, 177, 180, 182, 192, 193, 204, 210, 212, 224, 224, 231, 235, 241, 251, 256, 275, 278, 288, 293, 294, 305, 319, 352, 357, 359, 372, 401, 411, 412, 424, 469, 480, 482, 484, 506, 514, 554, 558, 563, 569, 620, 621, 628, 645, 658, 667, 694, 702, 712, 718, 722, 733, 749, 756], "q = (1/2, 1/2, 1/2)": [40, 51, 56, 71, 71, 82, 85, 93, 95, 100, 101, 104, 108, 115, 118, 128, 129, 136, 140, 142, 147, 149, 160, 162, 178, 180, 185, 195, 198, 200, 203, 217, 222, 227, 227, 236, 239, 244, 250, 270, 275, 290, 291, 296, 306, 337, 344, 357, 361, 369, 400, 407, 419, 422, 472, 478, 482, 482, 507, 514, 552, 557, 562, 584, 606, 623, 627, 654, 658, 662, 695, 700, 712, 720, 722, 732, 751, 755], "q = (1, 0, 1/2)": [45, 45, 56, 56, 64, 64, 82, 82, 92, 92, 96, 96, 111, 111, 120, 120, 133, 133, 137, 137, 148, 148, 168, 168, 178, 178, 188, 188, 191, 191, 203, 203, 223, 223, 242, 242, 251, 251, 258, 258, 269, 269, 296, 296, 324, 324, 335, 335, 353, 353, 410, 410, 435, 435, 459, 459, 497, 497, 521, 521, 538, 538, 557, 557, 634, 634, 650, 650, 659, 659, 698, 698, 716, 716, 745, 745, 745, 745]}, "dispersion_cm-1": {"(ζ, 0, 0)": {"ζ = 0": [0, 0, 0, 46, 57, 59, 73, 79, 91, 98, 103, 106, 111, 118, 124, 125, 126, 128, 135, 139, 149, 160, 162, 165, 170, 179, 184, 191, 191, 216, 218, 220, 223, 236, 238, 243, 243, 259, 271, 283, 285, 287, 300, 301, 331, 335, 341, 344, 348, 384, 390, 411, 412, 421, 454, 479, 484, 498, 510, 528, 533, 545, 574, 593, 594, 632, 637, 640, 640, 670, 686, 718, 720, 733, 737, 743, 745, 751], "ζ = 1/2*": [20, 29, 45, 55, 60, 64, 64, 80, 94, 94, 101, 107, 110, 115, 120, 124, 125, 136, 138, 139, 151, 152, 161, 162, 172, 178, 188, 190, 191, 210, 211, 219, 221, 228, 236, 242, 243, 259, 267, 267, 276, 290, 295, 297, 319, 322, 338, 349, 359, 362, 402, 404, 416, 435, 462, 468, 486, 499, 516, 528, 532, 540, 551, 594, 624, 628, 640, 642, 645, 669, 686, 712, 725, 732, 735, 743, 744, 749], "ζ = 1": [29, 51, 58, 64, 71, 74, 74, 75, 78, 86, 98, 105, 116, 118, 121, 124, 128, 130, 130, 140, 144, 160, 162, 169, 171, 176, 189, 189, 191, 193, 196, 200, 221, 231, 242, 244, 246, 250, 251, 262, 270, 286, 294, 294, 311, 315, 344, 349, 355, 364, 400, 412, 418, 442, 458, 470, 486, 502, 520, 528, 531, 538, 543, 594, 625, 630, 639, 649, 654, 669, 683, 710, 725, 727, 732, 745, 745, 746]}, "(0, ζ, 0)": {"ζ = 0": [0, 0, 0, 46, 57, 59, 76, 79, 91, 98, 101, 106, 111, 118, 120, 125, 126, 128, 133, 141, 142, 149, 162, 170, 170, 179, 184, 191, 200, 207, 218, 220, 229, 236, 238, 241, 243, 249, 259, 277, 285, 287, 299, 300, 301, 332, 341, 344, 344, 384, 403, 408, 411, 421, 452, 484, 488, 510, 521, 533, 537, 545, 549, 574, 597, 632, 637, 640, 640, 686, 686, 689, 718, 720, 742, 743, 751, 761], "ζ = 1/2*": [35, 55, 61, 67, 72, 76, 87, 89, 92, 97, 102, 104, 111, 114, 119, 129, 130, 136, 140, 141, 144, 156, 157, 170, 176, 179, 184, 193, 199, 207, 213, 215, 216, 225, 232, 234, 245, 249, 256, 273, 279, 286, 293, 296, 299, 335, 346, 354, 357, 369, 402, 409, 414, 423, 472, 479, 482, 483, 510, 512, 554, 560, 563, 571, 601, 626, 626, 653, 654, 672, 695, 701, 715, 715, 722, 733, 748, 758], "ζ = 1": [29, 51, 58, 64, 71, 74, 74, 75, 78, 86, 98, 105, 116, 118, 121, 124, 128, 130, 130, 140, 144, 160, 162, 169, 171, 176, 189, 189, 191, 193, 196, 200, 221, 231, 242, 244, 246, 250, 251, 262, 270, 286, 294, 294, 311, 315, 344, 349, 355, 364, 400, 412, 418, 442, 458, 470, 486, 502, 520, 528, 531, 538, 543, 594, 625, 630, 639, 649, 654, 669, 683, 710, 725, 727, 732, 745, 745, 746]}, "(0, 0, ζ)": {"ζ = 0": [0, 0, 0, 46, 57, 59, 73, 79, 91, 98, 101, 106, 111, 118, 120, 124, 126, 128, 134, 139, 141, 149, 160, 170, 174, 179, 184, 191, 191, 216, 218, 223, 236, 238, 239, 242, 243, 259, 277, 283, 285, 287, 294, 300, 301, 331, 341, 344, 384, 385, 390, 407, 411, 421, 479, 484, 491, 498, 510, 521, 533, 545, 550, 574, 593, 632, 637, 640, 645, 670, 686, 717, 718, 737, 743, 745, 751, 756], "ζ = 1/4*": [13, 18, 25, 40, 52, 65, 65, 78, 92, 99, 101, 105, 112, 118, 121, 122, 128, 130, 137, 139, 141, 152, 155, 168, 174, 181, 186, 190, 191, 206, 222, 229, 232, 239, 241, 241, 245, 257, 276, 280, 281, 285, 299, 301, 306, 327, 342, 344, 385, 385, 392, 403, 414, 420, 479, 483, 492, 497, 512, 519, 536, 544, 552, 567, 601, 626, 638, 639, 651, 667, 691, 708, 725, 736, 743, 744, 752, 755], "ζ = 1/2": [24, 24, 37, 37, 50, 50, 74, 74, 94, 94, 104, 104, 116, 116, 120, 120, 132, 132, 136, 136, 148, 148, 159, 159, 179, 179, 189, 189, 196, 196, 226, 226, 237, 237, 241, 241, 252, 252, 276, 276, 282, 282, 301, 301, 318, 318, 343, 343, 385, 385, 397, 397, 417, 417, 481, 481, 494, 494, 515, 515, 541, 541, 558, 558, 614, 614, 638, 638, 660, 660, 699, 699, 732, 732, 743, 743, 754, 754]}}, "density_of_states": {"bin_width_cm-1": 40, "percent_of_modes": [2, 7, 11, 10, 7, 9, 7, 6, 5, 2, 5, 3, 5, 4, 2, 4, 4, 4, 6, 0]}, "mean_frequency_cm-1": 330, "mean_frequency_by_element_cm-1": {"Zn": 171, "Te": 182, "O": 425}, "debye_temperature_of_the_mean_frequency_K": 632, "widest_gap_cm-1": 10, "branch_groups": [{"branches": 54, "range_cm-1": [0, 442], "kinetic_energy_percent": {"O": 47, "Te": 31, "Zn": 22}}, {"branches": 24, "range_cm-1": [452, 761], "kinetic_energy_percent": {"O": 93}}], "zero_point_energy_meV_per_atom": 61.3, "vibrational_free_energy_meV_per_atom": {"50 K": 61, "100 K": 58, "200 K": 46, "298 K": 26, "600 K": -72, "1000 K": -258}, "vibrational_entropy_J_per_K_mol_atoms": {"50 K": 2.4, "100 K": 7.2, "200 K": 16.0, "298 K": 23.2, "600 K": 38.4, "1000 K": 50.5}, "isochoric_heat_capacity_J_per_K_mol_atoms": {"50 K": 4.4, "100 K": 9.6, "200 K": 16.1, "298 K": 19.6, "600 K": 23.2, "1000 K": 24.3}, "isochoric_specific_heat_at_298_K_J_per_g_K": 0.397, "mean_on_site_force_constant_N_per_m": {"Zn": 140, "Te": 437, "O": 210}, "rms_displacement_along_one_axis_at_298_K_Å": null, "rms_displacement_along_one_axis_at_0_K_Å": null, "rms_displacement_by_axis_at_298_K_Å": null}, "measured": ["The measured standard entropy is 23.02 J/(K·mol of atoms), at 298 K, by relaxation calorimetry (Majzlan et al., Geochemistry, 2022).", "A measured entropy includes any share of the spins and of the conduction electrons, and what expansion adds, which a value at a fixed volume leaves out.", "Measured: standard entropy 299.3 J/(mol K), or 23.02 J/(K·mol of atoms) (powder, 298.15 K, relaxation calorimetry).", "Measured: standard entropy 299.3 J/(mol K) (powder, 298.15 K, relaxation calorimetry)."], "structure": {"cell": {"a": 12.696, "b": 5.192, "c": 11.833, "beta": 99.71}, "sites": [["Zn", "8f", 0.2275, 0.2197, 0.3427], ["Te", "4e", 0, 0.8664, 0.25], ["Te", "8f", 0.1368, 0.2035, 0.0534], ["O", "8f", 0.0815, 0.0908, 0.3545], ["O", "8f", 0.1133, 0.1037, 0.6411], ["O", "8f", 0.1971, 0.388, 0.1863], ["O", "8f", 0.2355, 0.5179, 0.4624]], "relaxed_in": "r²SCAN", "starting_structure": "a measured one from the Crystallography Open Database"}, "ground_state": {"method": "r²SCAN", "program": "dft", "energy_above_hull_meV_per_atom": 0, "magnetic_order": "none"}, "notes_on_the_results": {"notes": ["No mode is imaginary at the wavevectors that were calculated. Between them the interpolation dips to 11i cm⁻¹ in a few modes, which is probably its own error. Calculated directly at q = (0, 1/4, 0), where it gave 7i, the lowest mode is 19 cm⁻¹.", "The zone's boundary is listed only where a wave doubles the cell. The softest mode there has 57% of its kinetic energy on Te, 22% on Zn and 21% on O, and moves the atoms mostly along b.", "The displacements are unsettled and may be far off, and the sums at 50 to 200 K are less sure than the rest, since they rest on the longest waves, which the interpolation makes too soft.", "The dispersion's lines are in the reciprocal axes of the conventional cell, and run from Γ up to the wave that doubles the primitive cell. A point with * is interpolated, which is least sure for the lowest branches, and can make a real mode imaginary. At ζ = 0 the longitudinal modes have their shift for that direction. Here the interpolation may well make the lowest modes too soft."]}, "run_times": {"this_property": ["r²SCAN single point (26 atoms, 40 k-points): 29 s on 4 vCPUs (AMD EPYC).", "r²SCAN single point, 202 runs: from 12 s (26 atoms, 40 k-points) to 2.1 min (208 atoms, 4 k-points) on 16 vCPUs (AMD EPYC), summing to 1.9 h.", "r²SCAN DFPT permittivity and Born charges with their ground state (26 atoms, 24 k-points, further k-points of its own for the field's response): 16 s on 16 vCPUs (AMD EPYC).", "phonopy, phonon spectrum and thermal properties from given force constants (26 atoms): 16 s on 4 vCPUs (AMD EPYC).", "phonopy, phonon density of states from given force constants (26 atoms): 7 s on 4 vCPUs (AMD EPYC).", "phonopy, phonon dispersion from given force constants (26 atoms): 3 s on 4 vCPUs (AMD EPYC).", "Together these used 30 vCPU-hours."]}}